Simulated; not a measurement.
{"material": "amorphous SiO₂/largely crystalline HfO₂ with an oxide layer of 50% Be and 50% Ge", "family": "dipole layers between amorphous silica and largely crystalline hafnia", "design": {"dopant": "Be", "codopant": "Ge", "share": 50}, "added_cations_1e14_per_cm2": {"Be": 3.63, "Ge": 3.63}, "method": "Learned potentials made this structure. NEP89 quenched the two films, and PET-MAD relaxed them, and then, with every mass set to 25 u, melted the middle of the stack at 5000 K, held it at 3200 K for 4.5 ps, cooled it to 1400 K in 9 ps and then to 100 K, and relaxed it. r²SCAN at 500 eV (PAW, Γ point, dipole correction) then relaxed it for up to 12 steps, towards 0.12 eV/Å. Atoms tagged 0 stayed where the potentials put them, and those tagged 2 moved as one body. The undoped stacks' and crystalline oxides' values were calculated beforehand in the DFT code, with the same PAW files. A threshold shift is the vacuum step of a blank, which is the same stack with a layer of HfO₂, less this stack's.", "check_against_measurements": "This method missed its check: for six elements, differences between mean shifts were 0.32 V off, where 0.25 was allowed and predicting no change gives 0.44. That supports a large change's direction, and not its size. The other quantities are unchecked. No measured shift was compared for Be. No measured shift was compared for Ge.", "limits": "There is no silicon channel, gate metal or fixed charge, and the layer was put at the interface by hand. The potentials have no explicit long-range electrostatics. PET-MAD's energies favour large dipoles more than r²SCAN's do, so it probably exaggerates differences between layers. The slab's free faces can set its gap. The melt's height is fixed by an assumed volume for each oxide, which the added thickness mostly repeats.", "note": "This is one small glass. Its step scatters from glass to glass by 0.6 to 1.2 V, depending on the layer, so only the mean of many is a prediction. A state's shares are as the DFT code divides it among the atoms, and another division would give other shares.", "zero_of_the_shifts": "The blank only adds HfO₂ to HfO₂, which should shift nothing, yet its vacuum step lies 0.26 ± 0.05 V from that of the stack with no layer, for an unknown cause. So the zero of these shifts is unsure by about that much, and those from the blank were mostly more negative than the measured ones.", "threshold_shift_of_all_cells_V": {"mean": 0.158, "standard_error": 0.072, "cells": 126, "mean_from_the_stack_with_no_layer": 0.423}, "r2SCAN": {"vacuum_step_hafnia_less_silica_eV": -1.927, "slab_gap_eV": 4.311, "highest_filled_state_shares": {"Si": 0.02, "O": 0.95, "Hf": 0.01, "Ge": 0.0, "Be": 0.02}, "lowest_empty_state_shares": {"Si": 0.01, "O": 0.55, "Hf": 0.26, "Ge": 0.18, "Be": 0.01}, "threshold_shift_V": 0.418, "largest_force_left_eV_per_angstrom": 0.071, "dopants": {"Be": {"effective_coordination_number": 2.84, "oxygen_bond_angstrom": 1.533, "share_of_its_oxygens_on_Si": 0.27, "share_of_its_oxygens_on_Hf": 0.73}, "Ge": {"effective_coordination_number": 3.93, "oxygen_bond_angstrom": 1.759, "share_of_its_oxygens_on_Si": 0.21, "share_of_its_oxygens_on_Hf": 0.71}}, "Si_O_Si_bridges": 44, "oxygens_on_one_Si": 8, "O_O_bonds": 0}, "structure_from_the_learned_potentials": {"cell_angstrom": [10.5, 10.5, 29.0], "elements": "Si O O O O O O Si O Si O O Si O Si Si O O O O O O O Si O Si Si Si O Si O O Si O Si O O O Si Si O O O O O O Si Si O O O O O O Si Si O O O O O Si Si O O O O Si O Si O Si O Hf Hf O Hf Hf Hf O O Hf Hf O O Hf Hf O Hf O O O O O O O Hf O Hf Hf O O O Hf O O O O O O Hf O O Hf O O O Hf O O O Hf O O O Hf O Hf O O O O O O O Hf Hf O Hf Hf O O O O Ge O O O Be O O O Ge O O O Ge Be O Be O Be O Ge", "tags": "00010101010100010110011010101001110000010110100111100011001011001011111012222121222122121121212221111221221122111111122222211221112121211221211111111111111111111111", "positions_angstrom": [[4.192, 7.309, 6.538], [10.113, 2.678, 7.214], [5.676, 0.878, 5.416], [4.128, 4.572, 12.451], [7.445, 2.252, 6.922], [3.798, 7.236, 12.258], [2.158, 2.069, 6.693], [4.704, 8.564, 11.987], [2.629, 6.923, 6.311], [2.991, 0.384, 13.382], [1.363, 6.406, 8.639], [2.27, 5.476, 10.892], [7.486, 5.762, 8.873], [6.693, 7.176, 8.76], [5.198, 10.013, 6.235], [8.595, 0.303, 10.095], [8.448, 8.192, 6.672], [7.672, 5.294, 10.376], [9.52, 8.331, 13.022], [10.499, 6.681, 6.271], [5.989, 3.708, 5.548], [3.672, 2.852, 10.595], [0.31, 7.197, 10.985], [3.377, 1.341, 7.488], [0.981, 6.637, 13.533], [1.363, 6.176, 7.011], [0.435, 0.933, 11.944], [5.959, 2.256, 6.298], [4.022, 9.882, 12.599], [1.162, 3.162, 7.374], [6.44, 9.789, 7.256], [7.816, 9.092, 14.914], [0.929, 5.947, 10.133], [9.965, 0.075, 10.938], [8.837, 1.728, 7.519], [5.156, 6.067, 6.179], [8.263, 9.516, 9.075], [6.666, 4.734, 7.919], [5.213, 7.354, 9.376], [8.95, 4.744, 11.211], [4.788, 8.552, 5.632], [5.852, 2.69, 12.02], [4.764, 6.014, 10.199], [4.737, 2.256, 7.399], [7.53, 0.776, 11.282], [1.644, 3.34, 8.93], [6.424, 5.077, 6.324], [7.365, 2.175, 12.094], [7.57, 2.09, 13.769], [3.525, 1.93, 13.073], [8.457, 3.265, 11.63], [8.926, 6.031, 8.189], [8.643, 1.626, 9.127], [3.774, 10.405, 6.904], [4.262, 2.987, 12.087], [9.365, 8.858, 14.541], [4.245, 7.67, 8.136], [7.83, 5.786, 5.824], [5.073, 8.611, 10.405], [1.404, 4.589, 6.688], [9.217, 5.723, 12.478], [10.3, 6.979, 12.52], [8.938, 6.659, 6.679], [8.978, 0.225, 6.907], [1.582, 0.036, 12.628], [2.813, 1.052, 8.986], [10.289, 4.77, 10.287], [2.329, 2.285, 9.929], [1.204, 1.99, 11.008], [3.731, 5.814, 11.471], [6.14, 8.455, 12.757], [8.029, 9.513, 7.464], [5.628, 10.395, 14.941], [9.591, 1.446, 23.157], [4.343, 9.279, 22.056], [0.844, 7.84, 23.58], [6.092, 1.444, 23.158], [4.204, 2.948, 18.157], [9.591, 6.695, 23.156], [4.349, 9.407, 19.758], [2.593, 8.163, 21.764], [7.841, 9.282, 22.059], [2.592, 6.692, 23.153], [8.213, 1.493, 19.245], [0.839, 5.4, 23.523], [0.842, 4.029, 22.054], [9.676, 0.116, 19.453], [7.837, 5.402, 23.529], [2.657, 0.172, 19.269], [0.819, 4.654, 20.021], [7.843, 2.594, 23.583], [0.798, 1.455, 18.953], [6.092, 2.915, 21.768], [9.524, 9.242, 17.979], [7.843, 7.844, 23.584], [4.341, 7.841, 23.582], [7.84, 4.032, 22.057], [4.224, 1.463, 19.679], [9.624, 1.658, 14.999], [6.184, 0.655, 19.525], [7.74, 9.567, 19.92], [2.592, 2.912, 21.762], [4.34, 2.591, 23.582], [5.845, 6.07, 16.363], [7.837, 0.153, 23.532], [9.58, 0.193, 21.572], [1.853, 7.096, 16.196], [4.302, 6.677, 19.934], [0.844, 2.591, 23.581], [2.588, 0.188, 21.571], [2.668, 5.471, 19.47], [6.313, 10.149, 17.72], [4.388, 4.126, 19.924], [0.94, 8.068, 17.568], [3.169, 1.383, 17.419], [7.043, 4.846, 17.662], [7.659, 7.089, 16.544], [0.842, 9.279, 22.055], [9.591, 8.167, 21.768], [6.087, 0.192, 21.572], [0.839, 0.15, 23.524], [4.342, 4.03, 22.055], [2.589, 5.438, 21.57], [7.837, 4.188, 19.903], [8.474, 3.483, 15.749], [6.092, 6.692, 23.156], [6.086, 5.441, 21.57], [6.007, 5.56, 19.421], [9.816, 6.577, 17.835], [0.922, 9.611, 19.951], [4.342, 0.15, 23.527], [10.015, 7.647, 15.492], [6.093, 8.166, 21.768], [6.114, 2.392, 18.468], [9.58, 5.442, 21.571], [7.719, 8.214, 18.295], [9.478, 5.364, 19.461], [9.592, 2.917, 21.768], [2.592, 1.443, 23.155], [7.936, 3.046, 17.835], [4.342, 5.399, 23.526], [8.157, 1.144, 16.479], [5.231, 7.598, 15.285], [9.836, 3.726, 18.164], [6.908, 3.311, 14.943], [10.084, 10.226, 14.938], [5.774, 7.443, 18.222], [4.557, 5.057, 17.639], [9.137, 6.798, 16.468], [1.762, 7.109, 19.018], [5.824, 2.321, 15.995], [0.561, 2.263, 16.212], [0.846, 2.831, 17.833], [2.263, 3.838, 18.064], [7.839, 6.759, 19.627], [2.814, 0.16, 14.938], [6.157, 8.78, 14.452], [4.665, 7.972, 19.23], [6.123, 4.818, 14.794], [1.041, 7.004, 14.963], [2.197, 9.681, 17.513], [2.708, 0.246, 16.418], [10.171, 1.754, 13.11], [6.494, 0.63, 16.242]]}, "structure_after_r2SCAN": {"cell_angstrom": [10.5, 10.5, 29.0], "elements": "Si O O O O O O Si O Si O O Si O Si Si O O O O O O O Si O Si Si Si O Si O O Si O Si O O O Si Si O O O O O O Si Si O O O O O O Si Si O O O O O Si Si O O O O Si O Si O Si O Hf Hf O Hf Hf Hf O O Hf Hf O O Hf Hf O Hf O O O O O O O Hf O Hf Hf O O O Hf O O O O O O Hf O O Hf O O O Hf O O O Hf O O O Hf O Hf O O O O O O O Hf Hf O Hf Hf O O O O Ge O O O Be O O O Ge O O O Ge Be O Be O Be O Ge", "tags": "00010101010100010110011010101001110000010110100111100011001011001011111012222121222122121121212221111221221122111111122222211221112121211221211111111111111111111111", "positions_angstrom": [[4.192, 7.309, 6.538], [10.113, 2.678, 7.214], [5.676, 0.878, 5.416], [4.179, 4.522, 12.423], [7.445, 2.252, 6.922], [3.831, 7.177, 12.259], [2.158, 2.069, 6.693], [4.796, 8.469, 12.021], [2.629, 6.923, 6.311], [3.108, 0.296, 13.337], [1.363, 6.406, 8.639], [2.293, 5.412, 10.867], [7.486, 5.762, 8.873], [6.693, 7.176, 8.76], [5.198, 10.013, 6.235], [8.64, 0.286, 10.078], [8.448, 8.192, 6.672], [7.695, 5.232, 10.36], [9.61, 8.155, 13.062], [10.499, 6.681, 6.271], [5.989, 3.708, 5.548], [3.71, 2.822, 10.583], [0.313, 7.116, 10.956], [3.377, 1.341, 7.488], [1.095, 6.424, 13.408], [1.363, 6.176, 7.011], [0.537, 0.844, 11.904], [5.959, 2.256, 6.298], [4.195, 9.827, 12.609], [1.162, 3.162, 7.374], [6.44, 9.789, 7.256], [7.969, 8.75, 15.044], [0.944, 5.873, 10.109], [10.041, 0.045, 10.878], [8.837, 1.728, 7.519], [5.156, 6.067, 6.179], [8.263, 9.516, 9.075], [6.666, 4.734, 7.919], [5.213, 7.354, 9.376], [8.961, 4.649, 11.192], [4.788, 8.552, 5.632], [5.903, 2.618, 11.991], [4.764, 5.995, 10.171], [4.737, 2.256, 7.399], [7.586, 0.69, 11.279], [1.644, 3.34, 8.93], [6.424, 5.077, 6.324], [7.4, 2.072, 12.108], [7.595, 1.823, 13.754], [3.597, 1.862, 13.061], [8.496, 3.176, 11.67], [8.926, 6.031, 8.189], [8.643, 1.626, 9.127], [3.774, 10.405, 6.904], [4.322, 2.934, 12.068], [9.52, 8.565, 14.612], [4.245, 7.67, 8.136], [7.83, 5.786, 5.824], [5.146, 8.575, 10.443], [1.404, 4.589, 6.688], [9.251, 5.603, 12.472], [10.359, 6.824, 12.487], [8.938, 6.659, 6.679], [8.978, 0.225, 6.907], [1.73, -0.055, 12.518], [2.813, 1.052, 8.986], [10.301, 4.694, 10.263], [2.348, 2.29, 9.928], [1.245, 1.993, 11.033], [3.752, 5.762, 11.451], [6.212, 8.239, 12.814], [8.029, 9.513, 7.464], [5.771, 10.054, 15.065], [10.054, 0.942, 23.161], [4.806, 8.775, 22.06], [1.308, 7.336, 23.584], [6.555, 0.94, 23.161], [4.673, 2.467, 18.088], [10.054, 6.191, 23.16], [4.772, 8.925, 19.774], [3.056, 7.658, 21.767], [8.304, 8.778, 22.063], [3.056, 6.188, 23.157], [8.686, 1.008, 19.216], [1.302, 4.895, 23.526], [1.305, 3.524, 22.058], [10.122, -0.369, 19.459], [8.3, 4.898, 23.533], [3.096, -0.315, 19.229], [1.286, 4.171, 20.012], [8.306, 2.09, 23.587], [1.226, 0.985, 18.97], [6.556, 2.41, 21.772], [9.946, 8.794, 17.966], [8.307, 7.339, 23.588], [4.805, 7.336, 23.586], [8.304, 3.528, 22.061], [4.64, 0.982, 19.643], [9.911, 1.361, 15.051], [6.608, 0.178, 19.55], [8.196, 9.076, 19.924], [3.056, 2.408, 21.766], [4.803, 2.087, 23.586], [6.112, 5.7, 16.441], [8.3, -0.352, 23.536], [10.043, -0.311, 21.576], [2.126, 6.734, 16.016], [4.738, 6.217, 20.017], [1.308, 2.086, 23.585], [3.051, -0.316, 21.575], [3.158, 4.976, 19.436], [6.682, 9.708, 17.755], [4.867, 3.637, 19.924], [1.338, 7.621, 17.504], [3.62, 0.901, 17.398], [7.295, 4.363, 17.702], [7.987, 6.592, 16.549], [1.306, 8.774, 22.059], [10.054, 7.662, 21.772], [6.551, -0.313, 21.576], [1.302, -0.355, 23.528], [4.805, 3.525, 22.059], [3.052, 4.934, 21.574], [8.33, 3.725, 19.894], [8.734, 3.12, 15.766], [6.556, 6.188, 23.16], [6.549, 4.937, 21.574], [6.432, 5.11, 19.472], [10.173, 6.156, 17.803], [1.378, 9.109, 19.938], [4.806, -0.355, 23.531], [10.239, 7.322, 15.467], [6.556, 7.661, 21.772], [6.562, 1.944, 18.606], [10.043, 4.938, 21.575], [8.173, 7.713, 18.314], [9.959, 4.915, 19.466], [10.055, 2.412, 21.772], [3.056, 0.939, 23.158], [8.319, 2.619, 17.894], [4.805, 4.894, 23.53], [8.413, 0.796, 16.464], [5.479, 7.236, 15.386], [10.251, 3.303, 18.155], [7.12, 2.952, 15.04], [10.263, 9.922, 14.978], [6.202, 7.0, 18.295], [4.809, 4.704, 17.716], [9.468, 6.366, 16.435], [2.25, 6.581, 18.853], [6.064, 1.963, 16.166], [0.892, 1.834, 16.251], [1.248, 2.375, 17.866], [2.707, 3.313, 18.075], [8.294, 6.28, 19.656], [2.926, -0.006, 14.881], [6.309, 8.458, 14.521], [5.078, 7.494, 19.281], [6.32, 4.442, 14.88], [1.228, 6.731, 14.841], [2.557, 9.256, 17.443], [3.024, -0.125, 16.367], [10.286, 1.556, 13.145], [6.762, 0.232, 16.309]]}, "run_times": ["melt and quench of 2 cells with the learned potential PET-MAD, 64 runs (164 atoms): 3,076 to 6,267 s each on 4 vCPUs (AMD EPYC).", "r²SCAN relaxation, 128 runs (164 atoms): 103 to 547 s each on 16 vCPUs (AMD EPYC, Intel Xeon).", "HSE06 single point, 4 runs (164 atoms): 415 to 1,285 s each on 16 vCPUs (AMD EPYC, Intel Xeon)."]}